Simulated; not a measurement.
{"formula": "Ca2Pd9Ga3", "space_group": "C2/c", "property": "electric field gradients and quadrupole couplings", "method": {"name": "r²SCAN", "program": "our DFT code", "known_error": "In our tests on 74 crystals, 83 quadrupole couplings of various elements lay typically 10% from the measured ones, and within 25% four times in five, though small ones can be far off."}, "notes": ["The gradients are for atoms at rest. Vzz is the tensor's principal value of largest size. A coupling is the size of eQVzz/h, for the isotope's tabulated quadrupole moment Q (Stone, IAEA, INDC(NDS)-0833, 2021). A site's number counts its element's sites in the structure's order."], "caution": "Some of these results are doubtful; see the notes after them.", "values": {"sites": {"Ca": {"Vzz_1e21_V_per_m2": -1.06, "asymmetry": 0.49, "isotope": "43Ca", "quadrupole_coupling_size_MHz": 1.04, "highest_NQR_line_MHz": 0.218}, "Pd1": {"Vzz_1e21_V_per_m2": -2.38, "asymmetry": 1.0, "isotope": "105Pd", "quadrupole_coupling_size_MHz": 38.1, "highest_NQR_line_MHz": 10.1}, "Pd2": {"Vzz_1e21_V_per_m2": -4.75, "asymmetry": 0.74, "isotope": "105Pd", "quadrupole_coupling_size_MHz": 75.8, "highest_NQR_line_MHz": 20.9}, "Pd3": {"Vzz_1e21_V_per_m2": -4.08, "asymmetry": 0.59, "isotope": "105Pd", "quadrupole_coupling_size_MHz": 65.2, "highest_NQR_line_MHz": 18.4}, "Pd4": {"Vzz_1e21_V_per_m2": 2.71, "asymmetry": 0.56, "isotope": "105Pd", "quadrupole_coupling_size_MHz": 43.2, "highest_NQR_line_MHz": 12.3}, "Pd5": {"Vzz_1e21_V_per_m2": -5.62, "asymmetry": 0.92, "isotope": "105Pd", "quadrupole_coupling_size_MHz": 89.7, "highest_NQR_line_MHz": 24.0}, "Ga1": {"Vzz_1e21_V_per_m2": -6.28, "asymmetry": 0.11, "Vzz_axis": "at 28° to its shortest bond (to Pd)", "isotope": "69Ga", "quadrupole_coupling_size_MHz": 25.9, "highest_NQR_line_MHz": 13.0}, "Ga2": {"Vzz_1e21_V_per_m2": 3.08, "asymmetry": 0.07, "Vzz_axis": "at 75° to its shortest bond (to Pd)", "isotope": "69Ga", "quadrupole_coupling_size_MHz": 12.7, "highest_NQR_line_MHz": 6.36}}}, "structure": {"cell": {"a": 13.306, "b": 7.673, "c": 10.093, "beta": 115.65}, "sites": [["Ca", "8f", 0.1698, 0.0865, 0.2486], ["Pd", "4e", 0, 0.3727, 0.25], ["Pd", "8f", 0.0575, 0.0798, 0.9207], ["Pd", "8f", 0.0984, 0.4142, 0.0433], ["Pd", "8f", 0.1047, 0.317, 0.7466], ["Pd", "8f", 0.2267, 0.4147, 0.4261], ["Ga", "4c", 0.25, 0.25, 0], ["Ga", "8f", 0.0859, 0.238, 0.4982]], "relaxed_in": "r²SCAN", "starting_structure": "a guess, made by putting other elements into another crystal's structure, and relaxing or resizing it with learned potentials"}, "ground_state": {"method": "r²SCAN", "program": "our DFT code", "energy_above_hull_meV_per_atom": 0, "magnetic_order": "none"}, "notes_on_the_results": {"notes": ["By Löwdin's projections, Ga1's p orbital along the axis of Vzz holds 0.82 electrons, and the two across it 0.71 each on average; Ga2's p orbital along the axis of Vzz holds 0.72 electrons, and the two across it 0.77 each on average. These counts move charge from anions to cations, so they compare only between sites with like neighbours, and to about 0.03 electron. In our tests an imbalance of under 0.2 electron followed the gradient poorly.", "The gradient at Pd1, Pd2, Pd3, Pd4 and Pd5 is what is left of large parts that cancel. In our repeats of gradients over 0.3 × 10²¹ V/m² that passed our other checks, our DFT code's and VASP's sizes differed by over a quarter at 3 of 36 sites of Pd and 12 of 55 of Pt.", "At Ca, Pd1, Pd2, Pd3, Pd4 and Pd5, a coarser mesh of k-points may change the gradient by up to a quarter, or by 0.04 × 10²¹ V/m² where it is small.", "Where the asymmetry is near 1, Vzz's sign and axis say little."]}, "run_times": {"this_property": ["Our DFT code, r²SCAN single point with electric field gradients, 2 runs (28 atoms): 49 s (144 k-points) and 60 s (240 k-points) on 16 vCPUs (Intel Xeon).", "Our DFT code, r²SCAN single point (28 atoms, 200 k-points): 2.4 min on 16 vCPUs (Intel Xeon).", "Together these used 68 vCPU-minutes."]}}